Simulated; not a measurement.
{"formula": "Pd2Au6Sn", "space_group": "P4_2/mnm", "property": "band gap", "method": {"name": "HSE06, without phonons or spin–orbit coupling", "program": "dft", "known_error": "In our tests HSE06 closed several narrow gaps, of up to 0.3 eV, and an optical one of 0.75 eV. A zero can also be false where the real crystal has a lower symmetry."}, "structure": {"cell": {"a": 8.672, "c": 4.153}, "sites": [["Pd", "4f", 0.3605, 0.3605, 0], ["Au", "4g", 0.3093, 0.6907, 0], ["Au", "8i", 0.0168, 0.3336, 0], ["Sn", "2a", 0, 0, 0]], "relaxed_in": "r²SCAN", "starting_structure": "a calculated one from the Alexandria database"}, "values": {"band_gap_eV": 0.0, "band_gap_with_spin_orbit_eV": null}, "ground_state": {"method": "r²SCAN", "program": "dft", "energy_above_hull_meV_per_atom": 32, "band_gap_eV": 0.0, "band_gap_with_spin_orbit_eV": 0.0, "magnetic_order": "none"}, "notes_on_the_results": {"notes": ["HSE06 with spin–orbit coupling wasn't run, since so plain a metal would have no gap with it either."]}, "run_times": {"this_property": ["HSE06 single point with band energies (18 atoms, 63 k-points, bands at 11 k-points): 2.3 min on 16 vCPUs (Intel Xeon)."]}}